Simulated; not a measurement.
{"title": "Selective deposition: binding and first reactions of Ge₂H₆ [digermane] on Ge(100)-(2×1), with one H on each dimer atom", "notation": "A star marks what is bound to the surface. GeH₃ is germyl.", "series": [{"series": "Selective deposition: Ge₂H₆ [digermane] on each surface", "what_changes": "the surface"}, {"series": "Selective deposition: each precursor on Ge(100)-(2×1), with one H on each dimer atom", "what_changes": "the precursor"}], "method": {"slab": "The slab was cut from the bulk crystal, with 7 atomic layers and an H-capped back. The lowest 2 layers and their H are held. For this record DFT relaxed all but the 32 held atoms of the slab's 80 (Ge₅₆H₂₄), in a periodic cell of 11.31 by 11.31 Å at 90° (1.28 nm²) that is 30 Å high.", "dft": "Plane-wave PAW DFT, with a cutoff of 510 eV (around which the plane waves fade out), a 2×2 mesh of k-points shifted from Γ by 0.5 and 0.5 of a step, Gaussian smearing of 0.01 eV and a dipole correction. Each gas is one molecule in a box, at the same cutoff. Structures were converged on r²SCAN+rVV10's own forces, to 0.03 eV/Å unless a doubt says otherwise, by our optimiser, in which a learned potential only chooses the next point. Each energy is then a single point with a search for lower electronic states, magnetic ones included. The values in HSE06-D3(BJ), optB88-vdW, rev-vdW-DF2 and ωB97M-V are such single points on r²SCAN+rVV10's structures, and not those methods' own minima or saddles. ωB97M-V was run only where r²SCAN+rVV10 gives the slab a gap of over 1.2 eV in all the states concerned.", "search_for_poses": "Poses of the whole molecule were proposed by the learned potential PET-MAD-S 1.6.0 and another learned potential, from 240 starts and by brief heating. DFT relaxed 7 of the lowest. The bound state is the lowest that stayed whole, of those and of the reactions' own starts, and a lower one may exist.", "search_for_reactions": "The sorts of reaction were chosen by rule, from the molecule's groups and the face's sites. Each was searched with the potential PET-MAD (PET-MAD-S 1.6, learned from r²SCAN without spin), with D3(BJ) added, from many docked starts at a few sites of each kind and from the lowest poses, by climbing from half-made bonds and by driving them. A second search with a learned potential proposed further paths. DFT followed the likeliest paths of the likeliest sorts, going by their tops and by how firmly their products are held. A product is its own path's, and a lower one may lie at another site. A saddle has a negative curvature in DFT, and was followed down on both sides. No barrier was searched for between the gas, the bound state and a path's own start. A lower path, or another reaction altogether, may exist.", "warnings": "The optimiser's points go through the program's interface for dynamics, which can warn of a trajectory's energy whenever the search jumps to an unrelated structure. A real change of electronic state at a given structure shows against its single point, and is then listed as a doubt.", "states": "All of these are r²SCAN+rVV10's, unless a key names another method. An atom's number is its place in the cell, and a bonded neighbour is any atom within about 1.3 times the sum of the covalent radii, which at a saddle can be a mere contact. Energies count from the surface before the step, with any arriving gas far away. An imaginary wavenumber is from DFT's curvature along a direction that the optimiser's model gave, so its size is a lower limit. Bader's charges are left out where their basins were doubtful, and on a slab with covalent bonds between like atoms, where their signs can mislead. Löwdin's are on another scale, and are too positive by the electrons that their orbitals miss, as their mean shows. Atoms' moments are Hirshfeld's. A slab's gap and edges are those of the whole thin slab at its k-points, surface states and underside included, so they aren't the material's own. Those points omit Γ, so they can overstate even the slab's gap, and serve only to compare states. Where a molecule has no bound empty level, its LUMO is a state of its box. The dipole is the whole cell's, and is positive where its positive end is on top. Lists of vibrations hold the other atoms still, and so can give a smaller imaginary one. Positions are those of the molecule and the atoms that hold it, with the vacuum along +z."}, "known_errors": ["This method's transition states missed our check against measurements: r²SCAN+rVV10 put 18 of 19, mostly of small molecules on silicon and metals, lower against the gas than experiments do, and was off by 0.38 eV on average (76% of their mean size, or 3.7 decades in a rate at 250 °C), and rev-vdW-DF2 by 0.30 eV (59%). A second check judged r²SCAN+rVV10's mean errors by pass marks that we fixed beforehand. Its measurements are mostly of small molecules, and its desorptions mostly of weakly bound ones, near 200 K. The 55 free-energy barriers to desorption from metals were 22% off, mostly too high, which passes, but is no better than guessing one value for all (rev-vdW-DF2 was 30% off, mostly too low, and misses). Without Au and Ag r²SCAN+rVV10's error is 32%, which would miss. The 31 on bare oxides and graphite were 18% off, which passes (rev-vdW-DF2 was 29% off, and misses). The 20 prefactors of desorption were 1.5 decades off, mostly too high, which only just passes, but is no better than guessing one value for all. The 16 free-energy barriers to a first reaction on metals were 26% off, mostly too low, which misses (rev-vdW-DF2 was 26% off, mostly too low, and misses). The 14 free-energy barriers to a layer's decomposition on metals were 51% off, mostly too high, which misses, and is no better than guessing one value for all (rev-vdW-DF2 was 50% off, and misses). The worst was four times too high, in a perfect layer that left its fragments no free site, and 3 more layers gave no value. The 10 chances that a precursor reacts at a collision were 4.2 decades off, too high in 8, which misses, and is no better than guessing one value for all (rev-vdW-DF2 was 4.0 decades off, too high in 8, and misses). About half of those references are our estimates from the dose that saturates a face, whereas the calculation is for its best site. The 12 chances that H₂ or CH₄ reacts at a collision with a metal were 1.6 decades off, too high in 12, which passes (rev-vdW-DF2 was 1.0 decades off, too high in 10, and passes). The 43 full layers' densities were 27% off, which misses. On metals the outcome was right for 42 of 43 molecules that react on heating, and 18 of 27 that leave whole, which misses. Another 5 of its slowest cases hadn't ended. No rate was checked for a precursor of Mo, Ru or Hf, on a native oxide, or for any precursor on a layer.", "In r²SCAN+rVV10, 39 bound states moved by 0.02 eV on average (1% of the binding), and by 0.2 eV at most. The tops of 34 fastest reactions moved by 0.11 eV (11% of the barrier): four were lower by 0.1 to 0.5 eV, and three were higher, the worst by 0.8 and 1.2 eV. Once a slower reaction's top fell by 0.5 eV, which made it the fastest. Both searches share their potentials and their rules for sites, so they can miss the same path.", "Outside the rates, energies are electronic ones, extrapolated to no smearing, with no zero-point, thermal or entropy terms and no spin–orbit coupling. They hold for this slab and coverage, and the slab's size wasn't varied for this case.", "The face is one ideal slab, without steps, defects or impurities other than any that its description names, and it carries one such molecule in each cell.", "These are calculated steps on ideal slabs, and no forecast of whether or where a film grows, even where the methods agree. A rule that we built on such steps called 22 of 50 published cases of selective deposition rightly (44%), where always saying “no selectivity” gets 25.", "Our H-terminated Ge(100) is taken to keep all its H, but a dimer's loss of H₂ costs only 1.3 eV on average in r²SCAN+rVV10. So a hot face has some bare dimers, whose reactions are left out, and can outweigh those that are given."], "binding": {"value": {"quantity": "adsorption energy, which is negative where it binds. With its sign turned it's the barrier to desorption, if none lies in the way of adsorption", "eV": {"r²SCAN+rVV10": -0.38, "HSE06-D3(BJ)": -0.57, "optB88-vdW": -0.47, "rev-vdW-DF2": -0.34, "ωB97M-V": -0.51}, "agreement": "The slab's 5 methods with dispersion agree on the sign, and span 0.23 eV, or 61% of r²SCAN+rVV10's value."}, "relaxed_poses_above_the_lowest_in_r²SCAN+rVV10_eV": "0.00, 0.00, 0.00, 0.07, 0.07, 0.07, 0.10. These are the relaxations' own energies, before any search for a lower magnetic state.", "held_by": "no bond or hydrogen bond, going by distances", "shortest_distances_Å": {"its Ge to the face's H": 2.89}, "states": {"the surface alone": {"bonded_neighbours_Å": {"H74": "Ge50 1.54", "H75": "Ge51 1.54"}, "loewdin_charges_e": {"H74": -0.02, "H75": -0.02, "mean of all atoms": 0.03}, "gap_eV": {"r²SCAN+rVV10": 1.39, "HSE06-D3(BJ)": 1.79}, "band_edges_from_the_vacuum_eV": {"r²SCAN+rVV10": {"highest_filled": -4.93, "lowest_empty": -3.54}, "HSE06-D3(BJ)": {"highest_filled": -5.11, "lowest_empty": -3.32}}, "dipole_e_Å": -0.01}, "the free molecule": {"bonded_neighbours_Å": {"Ge81": "H82 1.52, H83 1.52, H84 1.52, Ge85 2.40", "Ge85": "H87 1.52, H88 1.52, H86 1.52, Ge81 2.40"}, "loewdin_charges_e": {"Ge81": 0.28, "Ge85": 0.28, "mean of all atoms": 0.04}, "homo_lumo_gap_eV": {"r²SCAN+rVV10": 6.99, "HSE06-D3(BJ)": 7.17}}, "the bound molecule": {"bonded_neighbours_Å": {"H74": "Ge50 1.54", "H75": "Ge51 1.54", "Ge81": "H84 1.53, H82 1.53, H83 1.53, Ge85 2.41", "Ge85": "H87 1.53, H86 1.53, H88 1.53, Ge81 2.41"}, "loewdin_charges_e": {"H74": -0.04, "H75": -0.04, "Ge81": 0.25, "Ge85": 0.25, "mean of all atoms": 0.03}, "gap_eV": {"r²SCAN+rVV10": 1.39, "HSE06-D3(BJ)": 1.79}, "dipole_e_Å": -0.01}}, "vibrations": {"method": "r²SCAN+rVV10, harmonic, with imaginary wavenumbers written as negative", "moving_atoms": "H6Ge2", "zero_point_energy_less_the_reactants_eV": 0.02, "wavenumbers_per_cm": [2140, 2133, 2133, 2125, 2111, 2103, 895, 891, 880, 876, 838, 740, 549, 544, 417, 404, 264, 195, 183, 53, 49, 40, 34, 22]}, "positions_Å": "Ge50 9.05 7.92 15.25; Ge51 5.10 11.87 15.25; H74 8.71 8.26 16.71; H75 5.43 11.54 16.71; Ge81 7.93 10.75 17.96; H82 7.44 12.01 18.67; H83 8.30 11.13 16.52; H84 9.19 10.25 18.65; Ge85 6.22 9.05 17.96; H86 4.96 9.55 18.67; H87 6.71 7.79 18.67; H88 5.84 8.67 16.53"}, "reactions": [{"sort": "exchange of its H with the face's Ge–H", "equation": "Ge–H* + Ge₂H₆ → Ge–GeH₂(GeH₃)* + H₂", "reacting_bonds": {"where_the_path's_search_began": "at a GeH bonded to three Ge, with that group's own hydrogen", "bonds_to_form": ["H74–H82", "Ge81–Ge50"], "bonds_to_break": ["Ge50–H74", "Ge81–H82"]}, "outcome": "One saddle was found on the path.", "doubts": ["Some of these results are doubtful; see the notes after them."], "values": [{"quantity": "barrier, from the bound molecule to the highest saddle", "eV": {"r²SCAN+rVV10": 1.76, "HSE06-D3(BJ)": 1.77, "optB88-vdW": 1.48, "rev-vdW-DF2": 1.47, "ωB97M-V": 2.21}, "agreement": "The slab's 5 methods with dispersion span 0.74 eV, or 42% of r²SCAN+rVV10's value."}, {"quantity": "energy of the highest saddle, from the reactants apart", "eV": {"r²SCAN+rVV10": 1.38, "HSE06-D3(BJ)": 1.19, "optB88-vdW": 1.02, "rev-vdW-DF2": 1.13, "ωB97M-V": 1.7}, "agreement": "The slab's 5 methods with dispersion agree on the sign, and span 0.68 eV, or 49% of r²SCAN+rVV10's value."}, {"quantity": "reaction energy with all the products on the surface, from the reactants apart", "eV": {"r²SCAN+rVV10": -0.63, "HSE06-D3(BJ)": -0.84, "optB88-vdW": -0.8, "rev-vdW-DF2": -0.68, "ωB97M-V": -0.64}, "agreement": "The slab's 5 methods with dispersion agree on the sign, and span 0.21 eV, or 33% of r²SCAN+rVV10's value."}, {"quantity": "reaction energy with the by-product in the gas, from the reactants apart", "eV": {"r²SCAN+rVV10": -0.61, "HSE06-D3(BJ)": -0.8, "optB88-vdW": -0.76, "rev-vdW-DF2": -0.65, "ωB97M-V": -0.61}, "agreement": "The slab's 5 methods with dispersion agree on the sign, and span 0.19 eV, or 31% of r²SCAN+rVV10's value."}, {"quantity": "desorption energy of the by-product, which includes the surface's relaxation afterwards, with no barrier searched for", "eV": {"r²SCAN+rVV10": 0.02, "HSE06-D3(BJ)": 0.04, "optB88-vdW": 0.04, "rev-vdW-DF2": 0.03, "ωB97M-V": 0.03}, "agreement": "The slab's 5 methods with dispersion agree on the sign, and span 0.02 eV."}], "notes": ["Where two minima follow each other on the path, the saddle between them wasn't located. They can differ in conformation or in bonding."], "states": [{"state": "the path's start", "is": "a minimum", "energy_eV": -0.38, "lengths_Å": {"H74–H82": 2.79, "Ge81–Ge50": 4.06, "Ge50–H74": 1.54, "Ge81–H82": 1.53}, "bonded_neighbours_Å": {"Ge50": "H74 1.54, Ge47 2.45, Ge42 2.45, Ge53 2.49", "H74": "Ge50 1.54", "Ge81": "H82 1.53, H84 1.53, H83 1.53, Ge85 2.41", "H82": "Ge81 1.53"}, "loewdin_charges_e": {"Ge50": 0.1, "H74": -0.04, "Ge81": 0.25, "H82": -0.03, "mean of all atoms": 0.03}, "gap_eV": {"r²SCAN+rVV10": 1.39, "HSE06-D3(BJ)": 1.79}, "dipole_e_Å": -0.01}, {"state": "the saddle", "is": "a saddle", "energy_eV": 1.38, "lengths_Å": {"H74–H82": 0.84, "Ge81–Ge50": 3.78, "Ge50–H74": 2.15, "Ge81–H82": 2.03}, "angles_deg": {"Ge50–H74–H82": 165, "Ge81–H82–H74": 107, "H74–Ge50–Ge81": 36, "H82–Ge81–Ge50": 51}, "imaginary_wavenumber_per_cm": 389, "bonded_neighbours_Å": {"Ge50": "Ge42 2.50, Ge47 2.50, Ge53 2.54", "H74": "H82 0.84", "Ge81": "H83 1.52, H84 1.53, H75 1.83, Ge85 2.40", "H82": "H74 0.84"}, "loewdin_charges_e": {"Ge50": -0.17, "H74": 0.07, "Ge81": 0.37, "H82": -0.02, "mean of all atoms": 0.03}, "gap_eV": {"r²SCAN+rVV10": 1.33, "HSE06-D3(BJ)": 1.72}, "dipole_e_Å": 0.31, "other_bonds_since_the_reactants": "H75–Ge81 formed"}, {"state": "intermediate 1", "is": "a minimum", "energy_eV": 1.08, "lengths_Å": {"H74–H82": 0.75, "Ge81–Ge50": 4.02, "Ge50–H74": 3.24, "Ge81–H82": 3.16}, "other_bonds_since_the_reactants": "H75–Ge81 formed"}, {"state": "the path's end", "is": "a minimum", "energy_eV": -0.63, "lengths_Å": {"H74–H82": 0.74, "Ge81–Ge50": 2.43, "Ge50–H74": 5.21, "Ge81–H82": 5.16}, "bonded_neighbours_Å": {"Ge50": "Ge81 2.43, Ge42 2.45, Ge47 2.45, Ge53 2.50", "H74": "H82 0.74", "Ge81": "H84 1.53, H83 1.53, Ge85 2.41, Ge50 2.43", "H82": "H74 0.74"}, "loewdin_charges_e": {"Ge50": 0.01, "H74": 0.03, "Ge81": 0.17, "H82": 0.05, "mean of all atoms": 0.03}, "gap_eV": {"r²SCAN+rVV10": 1.38, "HSE06-D3(BJ)": 1.78}, "dipole_e_Å": 0.02}, {"state": "the surface after the step", "is": "a minimum", "lengths_Å": {"Ge81–Ge50": 2.43}, "bonded_neighbours_Å": {"Ge50": "Ge81 2.43, Ge42 2.45, Ge47 2.45, Ge53 2.50", "Ge81": "H84 1.53, H83 1.53, Ge85 2.41, Ge50 2.43"}, "loewdin_charges_e": {"Ge50": 0.01, "Ge81": 0.17, "mean of all atoms": 0.03}, "gap_eV": {"r²SCAN+rVV10": 1.38, "HSE06-D3(BJ)": 1.78}, "band_edges_from_the_vacuum_eV": {"r²SCAN+rVV10": {"highest_filled": -4.9, "lowest_empty": -3.52}, "HSE06-D3(BJ)": {"highest_filled": -5.08, "lowest_empty": -3.3}}, "dipole_e_Å": 0.02}, {"state": "the leaving gas", "is": "a molecule of H₂", "lengths_Å": {"H74–H82": 0.74}, "bonded_neighbours_Å": {"H74": "H82 0.74", "H82": "H74 0.74"}, "loewdin_charges_e": {"H74": 0.04, "H82": 0.04, "mean of all atoms": 0.04}, "homo_lumo_gap_eV": {"r²SCAN+rVV10": 10.91, "HSE06-D3(BJ)": 11.49}}], "vibrations_at_its_top": {"method": "r²SCAN+rVV10, harmonic, with imaginary wavenumbers written as negative", "moving_atoms": "H8Ge2", "zero_point_energy_less_the_reactants_eV": -0.02, "wavenumbers_per_cm": [2781, 2176, 2164, 2157, 2137, 2108, 1472, 998, 928, 878, 868, 852, 820, 794, 725, 649, 629, 523, 504, 459, 397, 345, 265, 201, 116, 79, 55, 44, 35, -396]}, "positions_Å": {"the saddle": "Ge42 7.25 7.05 14.04; Ge47 9.93 9.73 14.07; Ge50 8.96 8.00 15.60; Ge53 10.74 6.23 15.30; H74 7.84 8.14 17.43; H75 5.46 11.43 16.65; Ge81 6.28 9.97 17.40; H82 7.28 8.33 18.02; H83 6.00 9.09 16.20; H84 5.23 9.91 18.50; Ge85 8.36 11.15 17.69; H86 8.81 11.69 16.35; H87 9.37 10.18 18.28; H88 8.06 12.30 18.65", "the surface after the step": "Ge42 7.16 6.99 13.98; Ge47 9.98 9.81 14.01; Ge50 9.00 7.96 15.29; Ge53 10.77 6.20 15.27; Ge81 8.22 8.57 17.51; H83 6.73 8.22 17.58; H84 8.94 7.76 18.58; Ge85 8.50 10.93 17.91; H86 8.54 11.66 16.57; H87 9.81 11.20 18.65; H88 7.34 11.49 18.74"}, "notes_on_the_results": {"doubts": ["Another proposed path, which might be lower, came to nothing in DFT. A fragment took another site first."]}}, {"sort": "scission of its Ge–H bond", "equation": "Ge₂H₆ → GeH₂(GeH₃)* + H*", "reacting_bonds": {"where_the_path's_search_began": "with the molecule's Ge brought to a GeH bonded to three Ge, and its H to a GeH bonded to three Ge, across the bond between those", "bonds_to_form": ["Ge81–Ge49", "H82–Ge52"], "bonds_to_break": ["Ge81–H82"], "bonds_free_to_break_or_stay": ["Ge49–Ge52"]}, "outcome": "One saddle was found on the path.", "values": [{"quantity": "barrier, from the bound molecule to the highest saddle", "eV": {"r²SCAN+rVV10": 1.94, "HSE06-D3(BJ)": 2.02, "optB88-vdW": 1.65, "rev-vdW-DF2": 1.66}, "agreement": "The slab's 4 methods with dispersion span 0.37 eV, or 19% of r²SCAN+rVV10's value."}, {"quantity": "energy of the highest saddle, from the reactants apart", "eV": {"r²SCAN+rVV10": 1.56, "HSE06-D3(BJ)": 1.45, "optB88-vdW": 1.18, "rev-vdW-DF2": 1.32}, "agreement": "The slab's 4 methods with dispersion agree on the sign, and span 0.38 eV, or 24% of r²SCAN+rVV10's value."}, {"quantity": "reaction energy with all the products on the surface, from the reactants apart", "eV": {"r²SCAN+rVV10": -0.44, "HSE06-D3(BJ)": -0.62, "optB88-vdW": -0.52, "rev-vdW-DF2": -0.39}, "agreement": "The slab's 4 methods with dispersion agree on the sign, and span 0.23 eV, or 52% of r²SCAN+rVV10's value."}], "states": [{"state": "the saddle", "is": "a saddle", "energy_eV": 1.56, "lengths_Å": {"Ge81–Ge49": 4.22, "H82–Ge52": 1.86, "Ge81–H82": 1.6, "Ge49–Ge52": 3.5}, "angles_deg": {"H82–Ge81–Ge49": 35, "Ge52–Ge49–Ge81": 48, "Ge81–H82–Ge52": 137, "Ge49–Ge52–H82": 61}, "imaginary_wavenumber_per_cm": 82, "bonded_neighbours_Å": {"Ge49": "H73 1.57, Ge42 2.46, Ge41 2.46", "Ge52": "H76 1.56, H82 1.86, Ge45 2.43, Ge44 2.43", "Ge81": "H83 1.52, H84 1.52, H82 1.60, Ge85 2.40", "H82": "Ge81 1.60, Ge52 1.86"}, "loewdin_charges_e": {"Ge49": -0.2, "Ge52": 0.28, "Ge81": 0.37, "H82": -0.05, "mean of all atoms": 0.03}, "gap_eV": {"r²SCAN+rVV10": 0.88, "HSE06-D3(BJ)": 1.27}, "dipole_e_Å": 0.4}, {"state": "the path's end", "is": "a minimum", "energy_eV": -0.44, "lengths_Å": {"Ge81–Ge49": 2.42, "H82–Ge52": 1.53, "Ge81–H82": 2.83, "Ge49–Ge52": 4.33}, "bonded_neighbours_Å": {"Ge49": "H73 1.55, Ge81 2.42, Ge41 2.44, Ge42 2.45", "Ge52": "H82 1.53, H76 1.54, Ge45 2.43, Ge44 2.43", "Ge81": "H84 1.53, H83 1.53, Ge85 2.41, Ge49 2.42", "H82": "Ge52 1.53"}, "loewdin_charges_e": {"Ge49": 0.06, "Ge52": 0.17, "Ge81": 0.17, "H82": -0.04, "mean of all atoms": 0.03}, "gap_eV": {"r²SCAN+rVV10": 1.49, "HSE06-D3(BJ)": 1.89}, "dipole_e_Å": 0.02}]}, {"sort": "exchange of its GeH₃ with the face's Ge–H", "equation": "Ge–H* + Ge₂H₆ → Ge–GeH₃* + GeH₄", "reacting_bonds": {"where_the_path's_search_began": "at a GeH bonded to three Ge, with that group's own hydrogen", "bonds_to_form": ["H75–Ge85", "Ge81–Ge51"], "bonds_to_break": ["Ge51–H75", "Ge81–Ge85"]}, "outcome": "One saddle was found on the path.", "doubts": ["Some of these results are doubtful; see the notes after them."], "values": [{"quantity": "barrier, from the bound molecule to the highest saddle", "eV": {"r²SCAN+rVV10": 2.21, "HSE06-D3(BJ)": 2.27, "optB88-vdW": 1.93, "rev-vdW-DF2": 1.9, "ωB97M-V": 2.78}, "agreement": "The slab's 5 methods with dispersion span 0.88 eV, or 40% of r²SCAN+rVV10's value."}, {"quantity": "energy of the highest saddle, from the reactants apart", "eV": {"r²SCAN+rVV10": 1.83, "HSE06-D3(BJ)": 1.7, "optB88-vdW": 1.46, "rev-vdW-DF2": 1.56, "ωB97M-V": 2.27}, "agreement": "The slab's 5 methods with dispersion agree on the sign, and span 0.81 eV, or 44% of r²SCAN+rVV10's value."}, {"quantity": "reaction energy with all the products on the surface, from the reactants apart", "eV": {"r²SCAN+rVV10": -0.44, "HSE06-D3(BJ)": -0.61, "optB88-vdW": -0.55, "rev-vdW-DF2": -0.43, "ωB97M-V": -0.5}, "agreement": "The slab's 5 methods with dispersion agree on the sign, and span 0.18 eV, or 41% of r²SCAN+rVV10's value."}, {"quantity": "reaction energy with the by-product in the gas, from the reactants apart", "eV": {"r²SCAN+rVV10": -0.28, "HSE06-D3(BJ)": -0.39, "optB88-vdW": -0.34, "rev-vdW-DF2": -0.3, "ωB97M-V": -0.29}, "agreement": "The slab's 5 methods with dispersion agree on the sign, and span 0.11 eV, or 39% of r²SCAN+rVV10's value."}, {"quantity": "desorption energy of the by-product, which includes the surface's relaxation afterwards, with no barrier searched for", "eV": {"r²SCAN+rVV10": 0.16, "HSE06-D3(BJ)": 0.23, "optB88-vdW": 0.2, "rev-vdW-DF2": 0.13, "ωB97M-V": 0.21}, "agreement": "The slab's 5 methods with dispersion agree on the sign, and span 0.10 eV, or 62% of r²SCAN+rVV10's value."}], "states": [{"state": "the saddle", "is": "a saddle", "energy_eV": 1.83, "lengths_Å": {"H75–Ge85": 1.68, "Ge81–Ge51": 3.74, "Ge51–H75": 2.07, "Ge81–Ge85": 2.95}, "angles_deg": {"Ge51–H75–Ge85": 157, "Ge81–Ge85–H75": 55, "H75–Ge51–Ge81": 37, "Ge85–Ge81–Ge51": 66}, "imaginary_wavenumber_per_cm": 399, "bonded_neighbours_Å": {"Ge51": "Ge43 2.49, Ge44 2.49, Ge56 2.54", "H75": "Ge85 1.68", "Ge81": "H83 1.51, H84 1.51, H82 1.52, H74 1.79, Ge85 2.95", "Ge85": "H88 1.53, H87 1.53, H86 1.53, H75 1.68, Ge81 2.95"}, "loewdin_charges_e": {"Ge51": -0.14, "H75": -0.01, "Ge81": 0.48, "Ge85": 0.27, "mean of all atoms": 0.03}, "gap_eV": {"r²SCAN+rVV10": 1.25, "HSE06-D3(BJ)": 1.58}, "dipole_e_Å": 0.21, "other_bonds_since_the_reactants": "H74–Ge81 formed"}, {"state": "the path's end", "is": "a minimum", "energy_eV": -0.44, "lengths_Å": {"H75–Ge85": 1.52, "Ge81–Ge51": 2.42, "Ge51–H75": 3.46, "Ge81–Ge85": 4.03}, "bonded_neighbours_Å": {"Ge51": "Ge81 2.42, Ge43 2.45, Ge44 2.45, Ge56 2.51", "H75": "Ge85 1.52", "Ge81": "H83 1.53, H82 1.53, H84 1.53, Ge51 2.42", "Ge85": "H86 1.52, H88 1.52, H87 1.52, H75 1.52"}, "loewdin_charges_e": {"Ge51": 0.0, "H75": -0.07, "Ge81": 0.26, "Ge85": 0.37, "mean of all atoms": 0.03}, "gap_eV": {"r²SCAN+rVV10": 1.39, "HSE06-D3(BJ)": 1.78}, "dipole_e_Å": 0.02}, {"state": "the surface after the step", "is": "a minimum", "lengths_Å": {"Ge81–Ge51": 2.42}, "bonded_neighbours_Å": {"Ge51": "Ge81 2.42, Ge44 2.45, Ge43 2.45, Ge56 2.50", "Ge81": "H82 1.53, H83 1.53, H84 1.53, Ge51 2.42"}, "loewdin_charges_e": {"Ge51": 0.01, "Ge81": 0.28, "mean of all atoms": 0.03}, "gap_eV": {"r²SCAN+rVV10": 1.39, "HSE06-D3(BJ)": 1.79}, "band_edges_from_the_vacuum_eV": {"r²SCAN+rVV10": {"highest_filled": -4.92, "lowest_empty": -3.53}, "HSE06-D3(BJ)": {"highest_filled": -5.11, "lowest_empty": -3.32}}, "dipole_e_Å": 0.0}], "notes_on_the_results": {"doubts": ["Another proposed path, which might be lower, came to nothing in DFT. It reacted in another way first."]}}, {"sort": "scission of its Ge–GeH₃ bond", "equation": "Ge₂H₆ → GeH₃* + GeH₃*", "reacting_bonds": {"where_the_path's_search_began": "with the molecule's Ge brought to a GeH bonded to three Ge, and its Ge to a GeH bonded to three Ge, across the bond between those", "bonds_to_form": ["Ge81–Ge49", "Ge85–Ge52"], "bonds_to_break": ["Ge81–Ge85"], "bonds_free_to_break_or_stay": ["Ge49–Ge52"]}, "outcome": "One saddle was found on the path.", "values": [{"quantity": "barrier, from the bound molecule to the highest saddle", "eV": {"r²SCAN+rVV10": 2.46, "HSE06-D3(BJ)": 2.58, "optB88-vdW": 2.21, "rev-vdW-DF2": 2.22}, "agreement": "The slab's 4 methods with dispersion span 0.37 eV, or 15% of r²SCAN+rVV10's value."}, {"quantity": "energy of the highest saddle, from the reactants apart", "eV": {"r²SCAN+rVV10": 2.08, "HSE06-D3(BJ)": 2.01, "optB88-vdW": 1.75, "rev-vdW-DF2": 1.88}, "agreement": "The slab's 4 methods with dispersion agree on the sign, and span 0.33 eV, or 16% of r²SCAN+rVV10's value."}, {"quantity": "reaction energy with all the products on the surface, from the reactants apart", "eV": {"r²SCAN+rVV10": -0.28, "HSE06-D3(BJ)": -0.48, "optB88-vdW": -0.37, "rev-vdW-DF2": -0.23}, "agreement": "The slab's 4 methods with dispersion agree on the sign, and span 0.25 eV, or 89% of r²SCAN+rVV10's value."}], "states": [{"state": "the saddle", "is": "a saddle", "energy_eV": 2.08, "lengths_Å": {"Ge81–Ge49": 2.92, "Ge85–Ge52": 2.95, "Ge81–Ge85": 2.47, "Ge49–Ge52": 4.08}, "angles_deg": {"Ge85–Ge81–Ge49": 81, "Ge52–Ge49–Ge81": 57, "Ge81–Ge85–Ge52": 80, "Ge49–Ge52–Ge85": 57}, "imaginary_wavenumber_per_cm": 249, "bonded_neighbours_Å": {"Ge49": "H73 1.56, Ge42 2.46, Ge41 2.46, Ge81 2.92", "Ge52": "H76 1.56, Ge44 2.46, Ge45 2.46, Ge85 2.95", "Ge81": "H83 1.52, H82 1.53, H84 1.55, Ge85 2.47, Ge49 2.92", "Ge85": "H86 1.52, H88 1.53, H87 1.55, Ge81 2.47, Ge52 2.95"}, "loewdin_charges_e": {"Ge49": 0.07, "Ge52": 0.07, "Ge81": 0.26, "Ge85": 0.26, "mean of all atoms": 0.03}, "moments_muB": {"cell": 0.0, "Ge52": 0.24, "Ge49": -0.23}, "gap_eV": {"r²SCAN+rVV10": 0.71, "HSE06-D3(BJ)": 1.01}, "dipole_e_Å": -0.04}, {"state": "the path's end", "is": "a minimum", "energy_eV": -0.28, "lengths_Å": {"Ge81–Ge49": 2.42, "Ge85–Ge52": 2.41, "Ge81–Ge85": 3.87, "Ge49–Ge52": 4.69}, "bonded_neighbours_Å": {"Ge49": "H73 1.55, Ge81 2.42, Ge42 2.44, Ge41 2.45", "Ge52": "H76 1.55, Ge85 2.41, Ge44 2.44, Ge45 2.45", "Ge81": "H84 1.52, H83 1.53, H82 1.53, Ge49 2.42", "Ge85": "H87 1.52, H86 1.52, H88 1.53, Ge52 2.41"}, "loewdin_charges_e": {"Ge49": 0.06, "Ge52": 0.06, "Ge81": 0.27, "Ge85": 0.27, "mean of all atoms": 0.03}, "gap_eV": {"r²SCAN+rVV10": 1.49, "HSE06-D3(BJ)": 1.89}, "dipole_e_Å": 0.03}]}], "other_sorts_that_were_searched": [{"sort": "a swap of its GeH₃ for the hydrogen of the face's Ge–H", "equation": "Ge–H* + Ge₂H₆ → Ge–GeH₃* + GeH₄", "outcome": "The potential ranked it behind those above, so DFT didn't follow it."}], "rates": {"about": "Rates are by transition-state theory, from each named method's energies on r²SCAN+rVV10's structures, with a value for each temperature. The spread is the range of the methods' logarithms. rev-vdW-DF2 and optB88-vdW are close kin, so their agreement shows little. Gases are ideal, with their translation, rigid rotation, symmetry number and spin. Calculated vibrations are r²SCAN+rVV10's harmonic ones, of the whole molecule and of the surface's light atoms that it engages. A small imaginary one counts as real, and any under 50 cm⁻¹ is raised to that. Estimated vibrations come from a rule of ours, which turns a gas's rigid motions into soft vibrations and is fitted to calculated ones, so their prefactors are only typical ones. On 919 calculated states, most of them outside that fit, it misses the free energy's thermal part by 12% on average (about 13-fold in a rate at 280 °C), and by far more with bulky ligands, so it's shifted to match a like calculated state where there is one. Every site is taken to cover 0.2 nm², to match the calculated one, to ignore its neighbours and to trap each molecule that strikes it while it's empty. Desorption follows from that by detailed balance. “At once” marks a constant over kT/h, about 10¹³ s⁻¹, where this theory fails and no spread is given. A reaction's rate is how fast an unreacted site is converted for good, if that were its only reaction. A product can fall back until its by-product leaves, or until a further step uses it up, which is assumed to take a second. Only the time that a site spends unreacted is counted, so a rate can exceed that step's. The rate includes the wait for a molecule, so it can't exceed the collisions, and methods that all reach that limit may still differ on the barrier. Tunnelling, other conformers and a weakly bound molecule's free gliding are left out, so the spread isn't the whole error. These are single steps on an ideal face, and not rates of growth.", "celsius": [150, 250, 350, 450], "gas_pressure_Pa": 10, "log10_collisions_with_a_site_per_second": [4.3, 4.3, 4.2, 4.2], "the_whole_molecule": {"vibrations": "calculated", "entropy_of_adsorption_J_per_mol_K_at_250_C_and_1_bar": -148, "desorption": {"log10_rate_constant_per_second": {"r²SCAN+rVV10": [12.5, "at once", "at once", "at once"], "rev-vdW-DF2": ["at once", "at once", "at once", "at once"], "optB88-vdW": [11.5, 12.3, 12.9, "at once"], "HSE06-D3(BJ)": [10.2, 11.3, 12.0, 12.5], "ωB97M-V": [10.9, 11.9, 12.5, 12.9]}}, "log10_share_of_sites_taken_if_it_did_not_react": {"r²SCAN+rVV10": [-8.2, -8.9, -9.3, -9.6], "rev-vdW-DF2": [-8.7, -9.3, -9.7, -9.9], "optB88-vdW": [-7.2, -8.1, -8.6, -9.0], "HSE06-D3(BJ)": [-5.9, -7.0, -7.7, -8.3], "ωB97M-V": [-6.6, -7.6, -8.2, -8.7], "spread": [2.8, 2.3, 2.0, 1.6]}}, "reactions": [{"equation": "Ge–H* + Ge₂H₆ → Ge–GeH₂(GeH₃)* + H₂", "vibrations": "calculated", "over_its_transition_state_from_the_bound_molecule": {"log10_prefactor_per_second_at_250_C": 12.3, "arrhenius_activation_energy_eV_at_250_C": {"r²SCAN+rVV10": 1.73, "rev-vdW-DF2": 1.43, "optB88-vdW": 1.45, "HSE06-D3(BJ)": 1.73, "ωB97M-V": 2.18}, "log10_rate_constant_per_second": {"r²SCAN+rVV10": [-8.3, -4.4, -1.7, 0.2], "rev-vdW-DF2": [-4.8, -1.6, 0.7, 2.3], "optB88-vdW": [-5.0, -1.7, 0.6, 2.2], "HSE06-D3(BJ)": [-8.4, -4.4, -1.8, 0.2], "ωB97M-V": [-13.6, -8.7, -5.3, -2.9], "spread": [8.8, 7.1, 6.0, 5.2]}}, "log10_reverse_rate_constant_per_second": {"r²SCAN+rVV10": [-14.9, -10.4, -7.4, -5.2], "rev-vdW-DF2": [-12.5, -8.5, -5.7, -3.8], "optB88-vdW": [-12.6, -8.6, -5.8, -3.9], "HSE06-D3(BJ)": [-15.2, -10.7, -7.6, -5.4], "ωB97M-V": [-18.8, -13.6, -10.0, -7.5], "spread": [6.3, 5.1, 4.3, 3.7]}, "desorption_of_its_by_product": {"log10_prefactor_per_second_at_250_C": 11.0, "log10_rate_constant_per_second": {"r²SCAN+rVV10": [11.9, 11.7, 11.6, 11.5], "rev-vdW-DF2": [11.7, 11.6, 11.5, 11.4], "optB88-vdW": [11.5, 11.4, 11.4, 11.3], "HSE06-D3(BJ)": [11.5, 11.4, 11.4, 11.3], "ωB97M-V": [11.7, 11.6, 11.5, 11.4], "spread": [0.4, 0.3, 0.2, 0.2]}}, "log10_chance_that_a_colliding_molecule_reacts_before_it_leaves": {"r²SCAN+rVV10": [-20.8, -17.5, -15.2, -13.6], "rev-vdW-DF2": [-17.8, -15.1, -13.2, -11.8], "optB88-vdW": [-16.4, -14.0, -12.3, -11.0], "HSE06-D3(BJ)": [-18.6, -15.7, -13.7, -12.3], "ωB97M-V": [-24.6, -20.6, -17.8, -15.8], "spread": [8.2, 6.6, 5.5, 4.8]}, "log10_rate_per_site_per_second_if_it_were_the_only_reaction": {"r²SCAN+rVV10": [-16.5, -13.2, -11.0, -9.4], "rev-vdW-DF2": [-13.5, -10.8, -9.0, -7.6], "optB88-vdW": [-12.1, -9.7, -8.1, -6.8], "HSE06-D3(BJ)": [-14.2, -11.4, -9.5, -8.1], "ωB97M-V": [-20.2, -16.3, -13.6, -11.6], "spread": [8.1, 6.6, 5.5, 4.8]}}, {"equation": "Ge₂H₆ → GeH₂(GeH₃)* + H*", "vibrations": "calculated and estimated", "over_its_transition_state_from_the_bound_molecule": {"log10_prefactor_per_second_at_250_C": 13.2, "log10_rate_constant_per_second": {"r²SCAN+rVV10": [-9.6, -5.2, -2.3, -0.1], "rev-vdW-DF2": [-6.2, -2.5, 0.0, 1.9], "optB88-vdW": [-6.0, -2.4, 0.1, 1.9], "HSE06-D3(BJ)": [-10.5, -6.0, -2.9, -0.7], "spread": [4.5, 3.6, 3.0, 2.6]}}, "log10_rate_per_site_per_second_if_it_were_the_only_reaction": {"r²SCAN+rVV10": [-17.8, -14.1, -11.6, -9.8], "rev-vdW-DF2": [-14.8, -11.7, -9.7, -9.2], "optB88-vdW": [-13.2, -10.4, -8.6, -8.3], "HSE06-D3(BJ)": [-16.4, -13.0, -10.7, -9.0], "spread": [4.6, 3.7, 3.0, 1.5]}}, {"equation": "Ge–H* + Ge₂H₆ → Ge–GeH₃* + GeH₄", "vibrations": "calculated and estimated", "over_its_transition_state_from_the_bound_molecule": {"log10_prefactor_per_second_at_250_C": 12.3, "log10_rate_constant_per_second": {"r²SCAN+rVV10": [-13.0, -8.2, -4.9, -2.5], "rev-vdW-DF2": [-9.2, -5.1, -2.3, -0.3], "optB88-vdW": [-9.6, -5.4, -2.6, -0.5], "HSE06-D3(BJ)": [-13.7, -8.8, -5.4, -3.0], "ωB97M-V": [-19.8, -13.7, -9.5, -6.5], "spread": [10.6, 8.6, 7.2, 6.2]}}, "log10_rate_per_site_per_second_if_it_were_the_only_reaction": {"r²SCAN+rVV10": [-21.2, -17.0, -14.2, -12.1], "rev-vdW-DF2": [-17.9, -14.4, -12.0, -10.2], "optB88-vdW": [-16.8, -13.5, -11.2, -9.6], "HSE06-D3(BJ)": [-19.6, -15.8, -13.1, -11.2], "ωB97M-V": [-26.4, -21.3, -17.8, -15.2], "spread": [9.6, 7.8, 6.6, 5.6]}}, {"equation": "Ge₂H₆ → GeH₃* + GeH₃*", "vibrations": "calculated and estimated", "over_its_transition_state_from_the_bound_molecule": {"log10_prefactor_per_second_at_250_C": 12.3, "log10_rate_constant_per_second": {"r²SCAN+rVV10": [-17.3, -11.7, -7.8, -5.0], "rev-vdW-DF2": [-14.4, -9.3, -5.8, -3.3], "optB88-vdW": [-14.3, -9.2, -5.8, -3.3], "HSE06-D3(BJ)": [-18.7, -12.8, -8.8, -5.9], "spread": [4.4, 3.6, 3.0, 2.6]}}, "log10_rate_per_site_per_second_if_it_were_the_only_reaction": {"r²SCAN+rVV10": [-25.5, -20.5, -17.1, -14.6], "rev-vdW-DF2": [-23.0, -18.5, -15.5, -13.2], "optB88-vdW": [-21.5, -17.3, -14.4, -12.3], "HSE06-D3(BJ)": [-24.6, -19.8, -16.5, -14.1], "spread": [4.0, 3.2, 2.7, 2.3]}}]}, "run_times": ["placing of the adsorbate's starts, by geometry alone: 2 s on 4 vCPUs (AMD EPYC).", "relaxations with a learned potential, and not DFT, 2 runs (88 atoms): 1 to 52 s each on one shared H100.", "anneals by molecular dynamics, and relaxations with a learned potential, and not DFT, 5 runs (83 to 88 atoms): 14 to 88 s each on one shared H100.", "search for poses with the learned potential PET-MAD-S 1.6.0 and D3 (88 atoms): 544 s on 16 vCPUs (Intel Xeon).", "r²SCAN+rVV10 relaxation, with the learned potential PET-MAD choosing the steps, 18 runs (80 to 88 atoms): 57 to 289 s each on 16 vCPUs (AMD EPYC, Intel Xeon).", "r²SCAN+rVV10 single point, with a search for lower electronic states, 29 runs (80 to 88 atoms): 103 to 1,006 s each on 16 vCPUs (AMD EPYC, Intel Xeon).", "r²SCAN+rVV10 relaxation of a molecule in the DFT code, with the learned potential PET-MAD choosing the steps, 3 runs (2 to 8 atoms): 39 to 56 s each on 8 vCPUs (Intel Xeon).", "r²SCAN+rVV10 single point of a molecule in the DFT code, with a search for lower electronic states, 3 runs (2 to 8 atoms): 56 to 78 s each on 8 vCPUs (Intel Xeon).", "search for the step's paths with the learned potential PET-MAD and D3(BJ), 5 runs (88 atoms): 1,799 to 4,675 s each on 16 vCPUs (AMD EPYC, Intel Xeon).", "first guesses at the step's saddles with the learned potential PET-MAD and D3(BJ), 5 runs (88 atoms): 211 to 295 s each on 16 vCPUs (AMD EPYC, Intel Xeon).", "searches for saddles and their ends with a learned potential, and not DFT, 15 runs (88 atoms): 7 to 355 s each on one shared H100.", "turning groups about their bonds, with no energies, 5 runs: 2 to 4 s each on 4 vCPUs (AMD EPYC).", "checks of the proposed structures with the learned potential PET-MAD and D3(BJ), 5 runs (88 atoms): 85 to 219 s each on 8 vCPUs (AMD EPYC).", "r²SCAN+rVV10 search for saddles and their ends in the DFT code, with the learned potential PET-MAD choosing the steps, 5 runs (88 atoms): 2,215 to 2,723 s each on 32 vCPUs (AMD EPYC, Intel Xeon).", "rev-vdW-DF2 single point of a molecule in the DFT code, with a search for lower electronic states, 3 runs (2 to 8 atoms): 30 to 40 s each on 8 vCPUs (Intel Xeon).", "optB88-vdW single point of a molecule in the DFT code, with a search for lower electronic states, 3 runs (2 to 8 atoms): 24 to 40 s each on 8 vCPUs (Intel Xeon).", "HSE06-D3(BJ) single point of a molecule in the DFT code, with a search for lower electronic states, 3 runs (2 to 8 atoms): 29 to 47 s each on 8 vCPUs (Intel Xeon).", "rev-vdW-DF2 single point, with a search for lower electronic states, 2 runs (80 to 88 atoms): 93 to 233 s each on 16 vCPUs (AMD EPYC, Intel Xeon).", "optB88-vdW single point, with a search for lower electronic states, 2 runs (80 to 88 atoms): 239 to 268 s each on 16 vCPUs (Intel Xeon).", "HSE06-D3(BJ) single point, with a search for lower electronic states, 2 runs (80 to 88 atoms): 749 to 1,305 s each on 16 vCPUs (AMD EPYC, Intel Xeon).", "rev-vdW-DF2 single points on 3 structures in the DFT code, with a search for lower electronic states, 2 runs (88 atoms): 300 to 577 s each on 16 vCPUs (AMD EPYC, Intel Xeon).", "optB88-vdW single points on 3 structures in the DFT code, with a search for lower electronic states, 2 runs (88 atoms): 386 to 625 s each on 16 vCPUs (AMD EPYC, Intel Xeon).", "HSE06-D3(BJ) single points on 3 structures in the DFT code, with a search for lower electronic states (88 atoms): 2,627 s on 16 vCPUs (Intel Xeon).", "ωB97M-V single point of a molecule in the DFT code, with a search for lower electronic states, 3 runs (2 to 8 atoms): 73 to 155 s each on 8 vCPUs (Intel Xeon).", "ωB97M-V single point, with a search for lower electronic states, 2 runs (80 to 88 atoms): 2,296 to 3,342 s each on 16 vCPUs (AMD EPYC, Intel Xeon).", "rev-vdW-DF2 single points on 4 structures in the DFT code, with a search for lower electronic states, 2 runs (88 atoms): 628 to 900 s each on 16 vCPUs (Intel Xeon).", "optB88-vdW single points on 4 structures in the DFT code, with a search for lower electronic states, 2 runs (88 atoms): 619 to 628 s each on 16 vCPUs (Intel Xeon).", "HSE06-D3(BJ) single points on 4 structures in the DFT code, with a search for lower electronic states, 2 runs (88 atoms): 3,395 to 4,461 s each on 16 vCPUs (AMD EPYC, Intel Xeon).", "ωB97M-V single points on 4 structures in the DFT code, with a search for lower electronic states, 2 runs (88 atoms): 11,779 to 21,445 s each on 16 vCPUs (AMD EPYC, Intel Xeon).", "HSE06-D3(BJ) single points on 3 structures in the DFT code, with a search for lower electronic states (88 atoms): 3,041 s on 32 vCPUs (Intel Xeon).", "r²SCAN+rVV10 force constants by finite differences in the DFT code, 8 runs (80 to 88 atoms): 150 to 4,228 s each on 16 vCPUs (AMD EPYC, Intel Xeon).", "r²SCAN+rVV10 force constants by finite differences in the DFT code, 2 runs (2 to 8 atoms): 44 to 173 s each on 8 vCPUs (AMD EPYC, Intel Xeon)."]}